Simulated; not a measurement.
{"formula": "KLaO2", "space_group": "R-3m", "property": "band gap under pressure", "method": {"name": "r²SCAN, from cells of slightly less and more volume with the shape and atoms relaxed, at 0 K", "program": "dft", "known_error": "In our tests of r²SCAN on nine mostly stiff crystals without moments, the gap's dE/d ln V was on average 1.0 eV from the measured one and its dE/dP 7 meV per GPa, though a soft crystal's error per GPa can be many times that."}, "notes": ["The remaining notes are on the crystal's structure and ground state.", "The gap in r²SCAN is typically 20 to 30% too narrow, by our tests."], "caution": "Some of these results are doubtful; see the notes after them.", "structure": {"cell": {"a": 3.717, "c": 18.651}, "sites": [["K", "3a", 0, 0, 0], ["La", "3b", 0, 0, 0.5], ["O", "6c", 0, 0, 0.2311]], "relaxed_in": "r²SCAN", "starting_structure": "a measured one from the Crystallography Open Database"}, "values": {"gap_slope_with_pressure_meV_per_GPa": null, "gap_slope_with_log_volume_eV": null, "least_direct_gap_slope_with_log_volume_eV": null, "hydrostatic_bulk_modulus_GPa": 67.7}, "ground_state": {"method": "r²SCAN", "program": "dft", "energy_above_hull_meV_per_atom": 0, "band_gap_eV": 4.24, "magnetic_order": "none"}, "notes_on_the_results": {"notes": ["With 2% less and more volume (steps of 0.02 in ln V), and the shape and atoms relaxed, the pressure changes by +1.41 and −1.30 GPa, which is a bulk modulus of 67.7 GPa. Each 1% of volume changes a by 0.22% and c by 0.56%.", "The r²SCAN gap changes by −25 meV when squeezed and by +17 meV when stretched. Those make no single slope. The squeezed side alone gives a dE/d ln V of 1.27 eV and the stretched side 0.84, and neither counts as a result.", "The least direct gap changes by −25 meV when squeezed and by +17 meV when stretched. Those make no single slope. The squeezed side alone gives a dE/d ln V of 1.27 eV and the stretched side 0.84, and neither counts as a result."]}, "run_times": {"this_property": ["r²SCAN relaxation in a fixed cell, 5 runs (4 atoms, 500 k-points): from 6 s (1 step) to 10 s (3 steps) on 4 vCPUs (AMD EPYC), summing to 36 s.", "r²SCAN single point with band energies, 3 runs (4 atoms, 108 k-points, bands at 35 k-points): 4 to 5 s each on 4 vCPUs (AMD EPYC), summing to 14 s.", "Together these used 3.3 vCPU-minutes."]}}